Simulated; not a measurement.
{"formula": "KIr(PO4)2", "space_group": "C2/m", "property": "relaxed structure and formation energy", "method": {"name": "r²SCAN", "program": "The DFT code, and the DFT code for spin–orbit coupling, in r²SCAN's locally collinear form", "known_error": "On oxides and halides in our tests, it missed measured formation enthalpies by 0.07 eV per atom and volumes by 1% on average. Its competing phases and elements may have used any of our builds. Put on one zero, their energies agreed within 0.13 meV per atom in nine of ten, but about one magnetic run in fifty ended in another state."}, "notes": ["A learned potential took the relaxation's first steps, and DFT finished it. No distortion of lower symmetry was looked for, except any that an order of spins or orbitals brings, so the crystal may be unstable against one.", "The values with spin–orbit coupling rest on a further run, with no atom moved and the spins started along c. All the others leave it out.", "The hull is built from a list of measured and predicted phases of these elements, in the same method. Most of those were relaxed by a learned potential and then loosely by DFT, which in a few left the potential's cell as it was.", "In our tests the cohesive energies of 22 transition metals missed by 0.4 eV per atom on average, and a compound carries its elements' errors in proportion.", "A label such as O1 counts that element's sites, in the structure's order.", "The formation energy is relative to bcc K, fcc Ir, black P (measured enthalpies usually start from red P or else from white P, which lies higher) and O₂ molecules.", "Our list of phases has no other structure of this formula, so none was compared.", "Its gap is called direct or indirect in the zone of the magnetic cell, which is twice as large as the crystal's primitive cell and folds its bands.", "Its two gaps alone don't show whether spin–orbit coupling has inverted the bands.", "With spin–orbit coupling a gap in r²SCAN is usually too narrow, unless the bands are inverted, so it needn't be nearer the real one than the gap without.", "The magnetic orders were compared without spin–orbit coupling, which is strong on Ir, and can change which is lowest.", "r²SCAN can choose the wrong magnetic order, or give one to a crystal that really has none."], "caution": "Some of these results are doubtful; see the notes after them.", "structure": {"cell": {"a": 8.03, "b": 5.199, "c": 7.958, "beta": 94.89}, "sites": [["K", "2a", 0, 0, 0], ["Ir", "2c", 0, 0, 0.5], ["P", "4i", 0.3702, 0, 0.6952], ["O", "4i", 0.242, 0, 0.5366], ["O", "4i", 0.3071, 0, 0.8641], ["O", "8j", 0.0141, 0.2603, 0.3252]], "relaxed_in": "r²SCAN", "before_relaxation": {"source": "a calculated one, made by putting other elements into a structure from the Materials Project or the Crystallography Open Database and relaxing it with the learned potential PET-OMat", "space_group": "C2/m", "cell": {"a": 8.224, "b": 5.239, "c": 8.324, "beta": 92.73}, "sites": [["K", "2a", 0, 0, 0], ["Ir", "2c", 0, 0, 0.5], ["P", "4i", 0.3609, 0, 0.6899], ["O", "4i", 0.237, 0, 0.5412], ["O", "4i", 0.2976, 0, 0.855], ["O", "8j", 0.0245, 0.2604, 0.3313]]}}, "values": {"formation_energy_eV_per_atom": -1.892, "energy_above_hull_meV_per_atom": 8, "cohesive_energy_eV_per_atom": 5.01, "band_gap_eV": 0.42, "gap_is_direct": false, "least_direct_gap_eV": 0.46, "density_g_per_cm3": 4.23, "volume_Å3_per_atom": 13.79, "magnetic_order": "antiferromagnetic", "kind_of_order_is_decided_in_this_method": true, "net_moment_μB_per_formula_unit": 0.0, "formation_energy_with_spin_orbit_eV_per_atom": -1.9, "band_gap_with_spin_orbit_eV": 0.26, "dimensions_of_bonding": 3, "is_polar": false, "nearest_neighbours_Å": {"P–O": 1.48, "Ir–O": 1.94, "K–O": 2.78}, "neighbours": {"K": "10 O (2 at 2.78, 4 at 2.91 and 4 at 3.17 Å)", "Ir": "6 O (2 at 1.94 and 4 at 1.95 Å) [IrO₆ octahedron]", "P": "4 O (1 at 1.48, 1 at 1.56 and 2 at 1.57 Å)", "O1": "1 P at 1.56 Å and 1 Ir at 1.94 Å (P–O–Ir 135°)", "O2": "1 P at 1.48 Å and 3 K (1 at 2.78 and 2 at 3.17 Å)", "O3": "1 P at 1.57 Å, 1 Ir at 1.95 Å (P–O–Ir 134°) and 1 K at 2.91 Å"}, "shortest_distances_of_other_pairs_Å": {"K–Ir": 3.98}, "lowest_mixture_of_other_formulas": [{"formula": "IrP2O7", "space_group": "P-1", "share_of_atoms": 0.417, "formation_energy_eV_per_atom": -1.822, "structure_is_by_analogy": true}, {"formula": "KPO3", "space_group": "P2_1/c", "share_of_atoms": 0.417, "formation_energy_eV_per_atom": -2.45, "structure_is_from": "the Materials Project"}, {"formula": "IrO2", "space_group": "P4_2/mnm", "share_of_atoms": 0.125, "formation_energy_eV_per_atom": -0.949, "structure_is_from": "the Materials Project"}, {"formula": "O2", "space_group": "C2/m", "share_of_atoms": 0.042, "formation_energy_eV_per_atom": -0.028, "structure_is_from": "the Materials Project"}], "energy_above_that_mixture_meV_per_atom": 8}, "notes_on_the_results": {"notes": ["Through its 6 O, Ir shares corners with 6 P. Through its 4 O, P shares corners with 3 Ir. That count leaves out K.", "In its magnetic order, a distortion strains the crystal by up to 0.2% and shifts atoms by up to 0.01 Å, which is averaged out in the structure that is given.", "Without a U, the gap in r²SCAN of a compound with moments on an open d shell can be several times too narrow.", "By the formula's charges, its Ir has four 5d electrons, and in an octahedron spin–orbit coupling usually leaves such an ion with no moment (J = 0). So the real crystal may well have no moments on Ir, and no order of them. In our tests K₂OsBr₆ and Ba₂YIrO₆ kept their moments even with the coupling, though both are really non-magnetic (Warzanowski et al., doi:10.1103/PhysRevB.108.125120, 2023; and Hammerath et al., arXiv:1707.06027, 2017).", "The two runs' gaps are 0.26 eV with the coupling and 0.44 eV without it. The gap with the coupling is given as it stands, so its difference from the ground state's own gap includes the change of PAW data. The spins' common axis was held where it started, and another may be lower in energy.", "With spin–orbit coupling, Ir's spin density can point many ways within each atom, and r²SCAN has no unique form for that. The run with it takes the locally collinear form, which follows the spin's direction at each point. The gap and Ir's spin can depend strongly on that choice, and on the code. The projected form, which is the DFT code's default and takes only the spin along one axis, tends to give narrower gaps, and the multicollinear form wider ones. None is known to be the most accurate. We haven't tested this form's energies or densities of states against another code."]}, "run_times": {"relaxation_and_ground_state": ["r²SCAN single point, 5 runs (12 atoms): from 10 s (108 k-points, light settings) to 24 s (128 k-points, spin-polarised, light settings) on 4 vCPUs (Intel Xeon), summing to 93 s.", "r²SCAN single point, 8 runs (spin-polarised): from 7 s (24 atoms, 60 k-points, light settings) to 43 s (12 atoms, 576 k-points) on 16 vCPUs, summing to 2.3 min.", "r²SCAN relaxation, 2 runs (spin-polarised): 15 s (24 atoms, 54 k-points, 6 steps) and 17 s (12 atoms, 256 k-points, 8 steps) on 16 vCPUs (AMD EPYC).", "r²SCAN single point with band energies, 2 runs (24 atoms, 128 k-points, spin-polarised): 40 s (bands at 215 k-points) and 43 s (bands at 74 k-points) on 16 vCPUs.", "r²SCAN single point with band energies (24 atoms, 48 k-points, bands at 14 k-points, spin-polarised): 25 s on 16 vCPUs (Intel Xeon).", "r²SCAN+SOC single point with band energies (24 atoms, 48 k-points, bands at 14 k-points, with a search for the band edges over many further k-points): 4.4 min on 16 vCPUs (Intel Xeon).", "Together these used 2.5 vCPU-hours."]}}